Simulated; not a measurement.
{"formula": "Cs2PdTeS", "space_group": "Imm2", "property": "relaxed structure and formation energy", "method": {"name": "r²SCAN+rVV10", "program": "dft"}, "notes": ["A learned potential took the relaxation's first steps, and DFT finished it. No distortion of lower symmetry was looked for, except any that an order of spins or orbitals brings, so the crystal may be unstable against one.", "The values with spin–orbit coupling rest on a further run, with no atom moved. All the others leave it out.", "The hull is built from a list of measured and predicted phases of these elements, in the same method. Most of those were relaxed by a learned potential and then loosely by DFT, which in a few left the potential's cell as it was.", "In our tests the cohesive energies of 22 transition metals missed by 0.4 eV per atom on average, and a compound carries its elements' errors in proportion.", "Our list of phases has no other structure of this formula, so none was compared.", "Without spin–orbit coupling, a narrow gap in r²SCAN+rVV10 of a compound of Sb, Te, Hg or Tl can be too wide as well as too narrow."], "structure": {"cell": {"a": 3.866, "b": 10.878, "c": 7.899}, "sites": [["Cs", "4d", 0, 0.1887, 0], ["Pd", "2a", 0, 0, 0.4509], ["Te", "2b", 0, 0.5, 0.1751], ["S", "2b", 0, 0.5, 0.7624]], "relaxed_in": "r²SCAN+rVV10", "before_relaxation": {"source": "a calculated one from the Open Quantum Materials Database", "space_group": "Imm2", "cell": {"a": 3.935, "b": 11.104, "c": 7.988}, "sites": [["Cs", "4d", 0, 0.1893, 0], ["Pd", "2a", 0, 0, 0.4531], ["Te", "2b", 0, 0.5, 0.174], ["S", "2b", 0, 0.5, 0.7665]]}}, "values": {"formation_energy_eV_per_atom": -1.004, "energy_above_hull_meV_per_atom": 31, "cohesive_energy_eV_per_atom": 3.32, "band_gap_eV": 1.14, "gap_is_direct": false, "least_direct_gap_eV": 1.57, "density_g_per_cm3": 5.32, "volume_Å3_per_atom": 33.22, "magnetic_order": "none", "formation_energy_with_spin_orbit_eV_per_atom": -1.001, "band_gap_with_spin_orbit_eV": 1.06, "least_direct_gap_with_spin_orbit_eV": 1.53, "dimensions_of_bonding": 3, "is_polar": true, "nearest_neighbours_Å": {"Pd–S": 2.44, "Pd–Te": 2.62, "Cs–S": 3.5}, "neighbours": {"Cs": "3 S (2 at 3.50 and 1 at 3.87 Å), 3 Te (1 at 3.66 and 2 at 3.81 Å) and 2 Cs at 3.87 Å", "Pd": "2 S at 2.44 Å and 2 Te at 2.62 Å [PdS₂Te₂ square, angles 80 to 105°]", "Te": "2 Pd at 2.62 Å (95° apart) and 6 Cs (2 at 3.66 and 4 at 3.81 Å)", "S": "2 Pd at 2.44 Å (105° apart) and 6 Cs (4 at 3.50 and 2 at 3.87 Å)"}, "shortest_distances_of_other_pairs_Å": {"Pd–Pd": 3.87, "Cs–Pd": 3.92}, "lowest_mixture_of_other_formulas": [{"formula": "Cs2PdS2", "space_group": "Immm", "share_of_atoms": 0.5, "formation_energy_eV_per_atom": -1.091, "structure_is_by_analogy": true}, {"formula": "Cs2PdTe2", "space_group": "Immm", "share_of_atoms": 0.5, "formation_energy_eV_per_atom": -0.978, "structure_is_by_analogy": true}], "energy_above_that_mixture_meV_per_atom": 31}, "notes_on_the_results": {"notes": ["Through its 2 Te and 2 S, Pd shares edges with 2 Pd. That count leaves out Cs.", "The formation energy is relative to bcc Cs, fcc Pd (ferromagnetic in r²SCAN+rVV10, unlike the real metal; the moments lower that metal by about 10 meV per Pd atom), trigonal Te and orthorhombic S₈.", "No moments survive from a start with parallel spins.", "The band gap is indirect, from Γ to a point near k = (0.29, 0.03, 0.54). The least direct gap lies at the zone-boundary point k = (0.5, 0.5, 0.5). Here k is in the reciprocal axes of the conventional cell."], "on_the_method": {"known_error": "On compounds with a large volume per atom in our tests, it missed measured formation enthalpies by 0.06 eV per atom and volumes by 1.7% on average. Its competing phases and elements may have used any of our builds. Put on one zero, their energies agreed within 0.13 meV per atom in nine of ten, but about one magnetic run in fifty ended in another state."}}, "run_times": {"relaxation_and_ground_state": ["The learned potential PET-MAD, first guess at the structure, which DFT may not use (5 atoms): 8 s on 4 vCPUs (AMD EPYC).", "r²SCAN+rVV10 single point, 3 runs (5 atoms): from 6 s (45 k-points) to 25 s (288 k-points) on 4 vCPUs (Intel Xeon), summing to 55 s.", "r²SCAN+rVV10 relaxation (5 atoms, 72 k-points, 6 steps): 23 s on 4 vCPUs (Intel Xeon).", "r²SCAN+rVV10 single point with band energies, 3 runs (5 atoms, 72 k-points): from 9 s (bands at 84 k-points) to 15 s (bands at 44 k-points) on 4 vCPUs, summing to 34 s.", "r²SCAN+rVV10+SOC single point with band energies (5 atoms, 45 k-points, bands at 13 k-points): 29 s on 4 vCPUs (Intel Xeon).", "Together these used 9.9 vCPU-minutes."]}}